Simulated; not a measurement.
{"formula": "Li4Y3ScS8", "space_group": "R-3m", "property": "refractive index and optical absorption", "method": {"name": "r²SCAN by independent particles, moved to HSE06's gap, without excitons, local fields, phonons or spin–orbit coupling", "program": "dft", "known_error": "In our tests on 54 crystals with direct gaps over 1.2 eV, it missed the refractive index measured below the gap by 3% on average, while Abbe numbers were about a quarter too high, and absorption near the edge was often only half the measured."}, "notes": ["The onsets share the error of HSE06's gap. In our tests on 150 semiconductors to which it gave 1 to 4 eV, HSE06 missed the measured gap by 0.3 eV on average, and was up to about 1 eV too narrow in ionic ones.", "The remaining notes are on the crystal's structure and ground state.", "The gap in r²SCAN is typically 20 to 30% too narrow, by our tests."], "values": {"refractive_index_at_long_wavelengths": 2.35, "electronic_permittivity": 5.51, "refractive_index_at_589_nm": 2.47, "refractive_index_at_589_nm_by_polarisation": {"across c": 2.52, "along c": 2.39}, "birefringence_at_long_wavelengths": 0.099, "birefringence_at_589_nm": 0.126, "abbe_number": null, "onset_of_direct_absorption_at_1_per_μm_eV": 3.63, "onset_above_band_gap_eV": 0.89, "onset_of_direct_absorption_at_10_per_μm_eV": 3.88, "direct_absorption_at_589_nm_per_μm": 0, "efficiency_of_an_ideal_solar_cell_0.5_μm_thick_by_direct_absorption_percent": 1.3}, "structure": {"cell": {"a": 7.714, "c": 18.456}, "sites": [["Li", "3a", 0, 0, 0], ["Li", "9e", 0.5, 0, 0], ["Y", "9d", 0.5, 0, 0.5], ["Sc", "3b", 0, 0, 0.5], ["S", "6c", 0, 0, 0.2506], ["S", "18h", 0.161, 0.839, 0.5818]], "relaxed_in": "r²SCAN", "starting_structure": "a calculated one from the Alexandria database"}, "ground_state": {"method": "r²SCAN", "program": "dft", "energy_above_hull_meV_per_atom": 9, "magnetic_order": "none"}, "notes_on_the_results": {"notes": ["Every transition is moved up by 0.58 eV, which makes the least direct gap 2.75 eV, as in HSE06. That is also its band gap, to within 0.02 eV. The calculated cell is nearly 4 copies of a smaller one, whose bands it folds together, so the least direct gap here may be an indirect gap of that smaller cell.", "The transition across r²SCAN's least direct gap, at Γ in this cell's folded zone, is forbidden or nearly so: its Kane energy 2|p|²/m is under 0.01 eV. The first transition at that point whose mean Kane energy is 1 eV or more lies 1.07 eV higher.", "Direct absorption that is under 1 per μm, but can still matter in a thick piece, begins at the least direct gap of 2.75 eV.", "Some polarisation reaches 1 per μm at 3.55 eV, and at 3.81 eV all of them do, a spread of 0.25 eV. By axis, it is first reached at 3.55 eV across c and 3.81 eV along c.", "Up to 10 eV, the mean ε₂, smoothed by 0.1 eV, has peaks of 8.4 at 4.3 eV and 8.4 at 7.1 eV.", "The mean index rises by 0.1079 from 656 to 486 nm, for an Abbe number of 13.7, which doesn't count, since the crystal absorbs at or near those wavelengths.", "Sunlight (AM1.5G) offers 3.7 mA/cm² above the band gap of 2.74 eV, of which a film 500 nm thick on a mirror, with no reflection at its front, absorbs 0.6. With only the radiative loss of a perfect absorber with that gap, a film's efficiency would be 1.3%."]}, "run_times": {"this_property": ["HSE06 single point with band energies (16 atoms, 3×3×3 k-mesh, bands at 3 k-points): 30 s on 16 vCPUs (Intel Xeon).", "r²SCAN single point with independent-particle optics (16 atoms, 4×4×4 k-mesh, 134 bands, k·p interpolation between the k-points): 86 s on 4 vCPUs (Intel Xeon).", "r²SCAN single point with independent-particle optics (16 atoms, 4×4×4 k-mesh, 1 k-point for the optics, 46 empty bands): 20 s on 4 vCPUs (Intel Xeon).", "Together these used 15 vCPU-minutes."]}}